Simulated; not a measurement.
{"formula": "BaSbO2F", "space_group": "Cmcm", "property": "Bader charges", "method": {"name": "r²SCAN, with Bader's analysis of the density", "program": "our DFT code", "known_error": "In our tests on over 100 crystals, our DFT code's and VASP's mean charges of an element differed by 0.01 e in the median, and by about 0.3 e at most, in perchlorates, where our DFT code's match a calculation with all the electrons."}, "notes": ["A Bader charge is not an oxidation state: in a salt it's usually smaller, and in an alloy it also counts how the atoms share the space.", "Our own script averages the atoms' charges, and gives any maximum of the density on a bond between two like atoms of a non-metal or metalloid to those atoms.", "The values leave out spin–orbit coupling.", "The remaining notes are on the crystal's structure and ground state.", "The gap in r²SCAN is typically 20 to 30% too narrow, by our tests."], "structure": {"cell": {"a": 5.56, "b": 12.583, "c": 5.328}, "sites": [["Ba", "4c", 0, 0.1456, 0.25], ["Sb", "4c", 0, 0.4282, 0.25], ["O", "8e", 0.2735, 0, 0], ["F", "4c", 0, 0.7573, 0.25]], "relaxed_in": "r²SCAN", "starting_structure": "a calculated one from the Open Quantum Materials Database"}, "values": {"mean_charges_e": {"Ba": 1.66, "Sb": 1.87, "O": -1.32, "F": -0.88}, "mean_basin_volumes_Å3": {"Ba": 25.2, "Sb": 20.4, "O": 14.3, "F": 19.1}}, "ground_state": {"method": "r²SCAN", "program": "our DFT code", "energy_above_hull_meV_per_atom": 86, "magnetic_order": "none"}, "run_times": {"this_property": ["Our DFT code, r²SCAN single point with Bader charges (10 atoms, 200 k-points): 9 s on 4 vCPUs (AMD EPYC)."]}}